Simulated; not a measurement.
{"formula": "Sc2VAl3", "space_group": "R-3m", "property": "magnetic moments under pressure", "method": {"name": "r²SCAN, from cells of slightly less and more volume with the shape and atoms relaxed, at 0 K", "program": "dft", "known_error": "In our tests of r²SCAN on three strongly magnetic metals, the net moment's fall with pressure was within 12% of the measured one in two of them, but three times too small in YFe₂, and in 29 crystals whose d ln m/d ln V was 1 or more, another meta-GGA found no magnetic order in half, and typically differed by a factor of two in the rest."}, "notes": ["The remaining notes are on the crystal's structure and ground state.", "r²SCAN can give a metal moments that are too large, or that the real one lacks, and can choose the wrong order."], "structure": {"cell": {"a": 5.385, "c": 13.026}, "sites": [["Sc", "6c", 0, 0, 0.3725], ["V", "3a", 0, 0, 0], ["Al", "9d", 0.5, 0, 0.5]], "relaxed_in": "r²SCAN", "starting_structure": "a calculated one from the Alexandria database"}, "values": {"log_moment_slope_with_log_volume": 1.02, "hydrostatic_bulk_modulus_GPa": 94.7}, "ground_state": {"method": "r²SCAN", "program": "dft", "energy_above_hull_meV_per_atom": 0, "magnetic_order": "antiferromagnetic"}, "notes_on_the_results": {"notes": ["With 2% less and more volume (steps of 0.02 in ln V), and the shape and atoms relaxed, in the same magnetic order, the pressure changes by +1.97 and −1.82 GPa, which is a bulk modulus of 94.7 GPa. Each 1% of volume changes a by 0.34% and c by 0.32%.", "The integral of the spin density's size, which is 0.61 μB per atom, changes by −2.07% when squeezed and by +2.03% when stretched, so d ln m/d ln V is 1.02."]}, "run_times": {"this_property": ["r²SCAN relaxation in a fixed cell, 5 runs (12 atoms, 500 k-points, spin-polarised): from 14 s (1 step) to 27 s (3 steps) on 16 vCPUs (AMD EPYC), summing to 1.7 min."]}}